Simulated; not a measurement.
{"formula": "Sc9Zr4Al11", "space_group": "Cmmm", "property": "magnetic ground state among collinear orders", "method": {"name": "r²SCAN", "program": "dft", "known_error": "On metals with no moment on V to Ni or in an f shell in our tests, it told rightly whether a magnet has a net moment or is an antiferromagnet in 4 of 7, gave moments to 7 of 18 that have no magnetic order, and made weak magnets' moments several times too large. Its competing phases and elements may have used any of our builds. Put on one zero, their energies agreed within 0.13 meV per atom in nine of ten, but about one magnetic run in fifty ended in another state."}, "notes": ["The moments are spins alone, and a site's is that within a sphere whose radius is about 0.4 of its atom's shortest bond.", "A label such as Sc1 counts that element's sites, in the structure's order."], "caution": "Some of these results are doubtful; see the notes after them.", "values": {"magnetic_order": "ferrimagnetic", "kind_of_order_is_decided_in_this_method": false, "net_moment_μB_per_formula_unit": 0.7, "magnetisation_T": 0.017, "site_moments_μB": {"Sc1": 0.2, "Sc2": [0.24, -0.24], "Sc3": [0.14, -0.14], "Zr": 0.06}, "spin_polarisation_at_fermi_level_percent": -2, "list_of_orders": [{"order": "the ground state's order (spins opposed in none of the Sc1–Sc1 pairs at 3.05 Å, none of the Sc2–Sc2 pairs at 3.23 Å, all at 4.03 Å, half of the Sc1–Sc2 pairs at 6.61 Å and all of the Sc2–Sc2 pairs at 7.43 Å)", "energy_meV_per_magnetic_atom": -4.2}, {"order": "spins opposed in none of the Sc1–Sc1 pairs at 3.05 Å, half of the Sc2–Sc2 pairs at 3.23 Å, half at 4.03 Å, 3/4 of the Sc1–Sc2 pairs at 6.61 Å and half of the Sc2–Sc2 pairs at 7.43 Å", "energy_meV_per_magnetic_atom": -1.1}, {"order": "spins opposed in none of the Sc1–Sc1 pairs at 3.05 Å, none of the Sc2–Sc2 pairs at 3.23 Å, none at 4.03 Å, all of the Sc1–Sc2 pairs at 6.61 Å and all of the Sc2–Sc2 pairs at 7.43 Å", "energy_meV_per_magnetic_atom": -1.0}, {"order": "spins opposed in none of the Sc1–Sc1 pairs at 3.05 Å, none of the Sc2–Sc2 pairs at 3.23 Å, none at 4.03 Å, all of the Sc1–Sc2 pairs at 6.61 Å and none of the Sc2–Sc2 pairs at 7.43 Å", "energy_meV_per_magnetic_atom": 0}, {"order": "spins opposed in all of the Sc1–Sc1 pairs at 3.05 Å, none of the Sc2–Sc2 pairs at 3.23 Å, none at 4.03 Å, half of the Sc1–Sc2 pairs at 6.61 Å and none of the Sc2–Sc2 pairs at 7.43 Å", "energy_meV_per_magnetic_atom": 0.2}]}, "structure": {"cell": {"a": 16.821, "b": 18.515, "c": 3.044}, "sites": [["Sc", "2a", 0, 0, 0], ["Sc", "8p", 0.1195, 0.4124, 0], ["Sc", "8p", 0.1197, 0.2428, 0], ["Zr", "8p", 0.1491, 0.0831, 0], ["Al", "2c", 0.5, 0, 0.5], ["Al", "4h", 0.2642, 0, 0.5], ["Al", "4j", 0, 0.1422, 0.5], ["Al", "4j", 0, 0.3301, 0.5], ["Al", "8q", 0.2437, 0.3254, 0.5]], "relaxed_in": "r²SCAN", "starting_structure": "a calculated one from the Alexandria database"}, "ground_state": {"method": "r²SCAN", "program": "dft", "energy_above_hull_meV_per_atom": 84}, "notes_on_the_results": {"notes": ["By their coarse meshes of k-points, the list's energies can be several meV off.", "The polarisation is averaged over about 0.1 eV, and is negative since it favours the minority spin.", "The magnetic order is undecided, since the lowest states are too close to rank with confidence. One of them has a net moment of 0.2 μB per formula unit, and the values are for another. Spins are parallel out to 3.24 Å, and opposed in all of the Sc2–Sc2 pairs at 4.02 Å and in all of the Sc3–Sc3 pairs at 4.03 Å. DFT often gives a metal weak moments that the real one lacks, so this one's may not be real.", "This is the lowest state found from 16 collinear starts. The list's distances and energies, per Sc, are from rougher runs with fewer k-points, on the structure relaxed from parallel spins. With the two compared states relaxed and with the full k-points, this state lies 4.3 meV per Sc below the state that parallel spins led to. Some spins of a parallel start turned over by themselves, so there is no relaxed parallel state to compare with. The list leaves out further states, from +0.1 up."]}}